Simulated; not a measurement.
{"formula": "BN", "space_group": "F-43m", "property": "shifts of the vibrations at Γ with pressure", "method": {"name": "harmonic modes at Γ, from force constants by perturbation theory in r²SCAN, in cells with 2% less and more volume, with the shape and atoms relaxed", "program": "The DFT code, with our own scripts for the modes and their slopes", "known_error": "In our tests on 14 insulators without moments, half of 62 measured slopes, all under 10 cm⁻¹ per GPa, were met within 0.4, and nine in ten within 1.1."}, "notes": ["A Grüneisen parameter is −d ln ν/d ln V, and a slope is that times the frequency over the bulk modulus, both at zero pressure and 0 K.", "Polar modes are taken at their transverse frequencies.", "In our tests, two codes' Grüneisen parameters differed by up to 0.15 for lines above 170 cm⁻¹, and mostly by up to 0.4 for those from 90 to 150, and none under 90 was compared.", "The remaining notes are on the crystal's structure and ground state.", "The measured crystal that matches it was made under high pressure, and may be only metastable at normal pressure.", "A real form can lie above another if it is made at high pressure or temperature. DFT can also misrank two forms, as r²SCAN puts rutile above anatase, and hcp Co above bcc.", "The gap in r²SCAN is typically 20 to 30% too narrow, by our tests."], "values": {"highest_mode_slope_cm-1_per_GPa": 3.3, "highest_mode_gruneisen_parameter": 1.24, "least_gruneisen_parameter_of_modes_from_50_cm-1": 1.24, "modes": [{"frequency_cm-1": 1044, "symmetry": "T2", "allowed_in": "Raman and infrared", "gruneisen_parameter": 1.24, "slope_cm-1_per_GPa": 3.3, "kinetic_energy_and_motion": "B 56%, N 44%"}], "bulk_modulus_GPa": 392}, "measured": ["The measured highest Raman-active phonon that isn't an LO mode is 1056 cm⁻¹, by Raman scattering, on a grain of about 200 μm (Chatzakis et al., arXiv:1812.11146, 2018).", "A measured frequency includes anharmonicity, which a harmonic one leaves out, and a mode that the measurement doesn't see can lie higher.", "Measured: bulk modulus 369 GPa (cubic).", "Measured: bulk modulus 400 GPa (cubic)."], "structure": {"cell": {"a": 3.61}, "sites": [["B", "4a", 0, 0, 0], ["N", "4c", 0.25, 0.25, 0.25]], "relaxed_in": "r²SCAN", "starting_structure": "a measured one from the Crystallography Open Database"}, "ground_state": {"method": "r²SCAN", "program": "dft", "energy_above_hull_meV_per_atom": 59, "magnetic_order": "none"}, "notes_on_the_results": {"notes": ["A separate calculation of its harmonic spectrum, by frozen waves, found no imaginary mode at its own wavevectors.", "The remaining notes are on the crystal's structure and ground state.", "The crystal lies 59 meV per atom above another structure of this formula, a measured one (COD 9008997) in space group P6_3/mmc, whose strongest bonds, judged by their lengths, form layers."]}, "run_times": {"this_property": ["r²SCAN relaxation in a fixed cell, 3 runs (2 atoms, 15×15×15 k-mesh, 1 step): 2 to 3 s each on 4 vCPUs, summing to 7 s.", "r²SCAN DFPT Γ-point phonons with their ground state, 3 runs (2 atoms, 9×9×9 k-mesh): 2 to 3 s each on 4 vCPUs (AMD EPYC), summing to 7 s.", "Together these used 56 vCPU-seconds."]}}